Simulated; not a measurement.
{"series": "Capture at the levels of Ge_Al–Zr_Al in wurtzite AlN", "what_changes": "the charge", "about": "These values are gathered from the members' own records, and the series may have further members that aren't given here. A pair of members is compared in the methods that have both. The methods disagree on it if two put it in opposite orders, each by more than any stated margin, and it's otherwise too close to tell if one is within that margin. Signs are counted likewise. A percentage is null where the mean size is within the margin. Agreement between methods doesn't show that they're right.", "quantities": [{"quantity": "the level above the valence band, in eV", "methods_and_checks": ["DFT, in supercells of 120 to 224 sites, with the screened hybrid HSE06, r²SCAN with 1/ε∞ of exact exchange (DD-r²SCAN), the middle-range hybrid HISS and plain r²SCAN. Each has its own band edges and its own curves, along the line between the two charges' minima. A small v is a vacancy. HSE06's levels passed their lab check, missing 55 measured ones, mostly in Si, Ge and GaN, by 0.13 eV on average (10% of the gap), while HISS's and r²SCAN's failed it. HSE06's differences within a host missed by 0.14 eV, nearly their own mean size, its only three in oxides were about 0.4 eV too shallow, and no gate oxide or silicon nitride was checked."], "members": [{"member": "(+2/+1)", "note": "+1 is never the stable charge. Its own record has further notes.", "HSE06": 3.92, "DD-r²SCAN": 4.42, "HISS": 4.38, "r²SCAN": 3.4}, {"member": "(0/-1)", "HSE06": 4.46, "DD-r²SCAN": 4.98, "HISS": 4.99, "r²SCAN": 3.87}, {"member": "(-1/-2)", "HSE06": 5.27, "DD-r²SCAN": 5.87, "HISS": 5.9, "r²SCAN": 4.72}], "agreement": {"margin": 0.03, "all methods": {"on_each_member's_sign": {"agree": 3, "disagree": 0}, "on_each_pair's_order": {"agree": 3, "disagree": 0}}, "DD-r²SCAN against HSE06": {"on_each_member's_sign": {"agree": 3, "disagree": 0}, "on_each_pair's_order": {"agree": 3, "disagree": 0}, "mean_difference": 0.54, "mean_absolute_difference_as_percent_of_the_mean_size": 11.9, "mean_absolute_difference_in_changes_between_members_as_percent_of_their_mean_size": 7.4}, "HISS against HSE06": {"on_each_member's_sign": {"agree": 3, "disagree": 0}, "on_each_pair's_order": {"agree": 3, "disagree": 0}, "mean_difference": 0.54, "mean_absolute_difference_as_percent_of_the_mean_size": 11.9, "mean_absolute_difference_in_changes_between_members_as_percent_of_their_mean_size": 12.6}, "r²SCAN against HSE06": {"on_each_member's_sign": {"agree": 3, "disagree": 0}, "on_each_pair's_order": {"agree": 3, "disagree": 0}, "mean_difference": -0.553, "mean_absolute_difference_as_percent_of_the_mean_size": 12.2, "mean_absolute_difference_in_changes_between_members_as_percent_of_their_mean_size": 5.2}}}, {"quantity": "the mean of the two charges' relaxation energies, in eV", "methods_and_checks": ["DFT, in supercells of 120 to 224 sites, with the screened hybrid HSE06, r²SCAN with 1/ε∞ of exact exchange (DD-r²SCAN), the middle-range hybrid HISS and plain r²SCAN. Each has its own band edges and its own curves, along the line between the two charges' minima. A small v is a vacancy. These missed their lab check: 20 in HSE06, mostly in GaN, were too large by 0.17 eV on average (53% of their mean), as an offset and not a factor, though changes within a host were good to 28%."], "members": [{"member": "(+2/+1)", "note": "+1 is never the stable charge. Its own record has further notes.", "HSE06": 0.72, "DD-r²SCAN": 0.77, "HISS": 0.8, "r²SCAN": 0.7}, {"member": "(0/-1)", "HSE06": 0.74, "DD-r²SCAN": 0.78, "r²SCAN": 0.73}, {"member": "(-1/-2)", "HSE06": 0.68, "DD-r²SCAN": 0.72, "HISS": 0.73, "r²SCAN": 0.67}]}, {"quantity": "the classical barrier to capturing an electron, in eV, where the level is in the gap and the curves give one under 2.5", "methods_and_checks": ["DFT, in supercells of 120 to 224 sites, with the screened hybrid HSE06, r²SCAN with 1/ε∞ of exact exchange (DD-r²SCAN), the middle-range hybrid HISS and plain r²SCAN. Each has its own band edges and its own curves, along the line between the two charges' minima. A small v is a vacancy. These missed their lab check: half of 16 in HSE06 were 0.12 to 2.3 eV where the measured activation energy is under 0.09, so a high one doesn't show that the real capture is slow."], "members": [{"member": "(+2/+1)", "note": "+1 is never the stable charge. Its own record has further notes. HSE06's, DD-r²SCAN's, HISS's and r²SCAN's rest on an extended curve."}, {"member": "(0/-1)", "HSE06": 0.05, "r²SCAN": 0.03}, {"member": "(-1/-2)", "HSE06": 0.05, "DD-r²SCAN": 0.0, "HISS": 0.0, "r²SCAN": 0.09}]}]}